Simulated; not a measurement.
{"formula": "Pt2AuB", "space_group": "R-3m", "property": "relaxed structure and formation energy", "method": {"name": "r²SCAN", "program": "our DFT code", "known_error": "On alloys and other crystals with few anions or none in our tests, it missed measured formation enthalpies by 0.05 eV per atom and volumes by 1.5% on average. Its competing phases and elements may have used any of our builds. Put on one zero, their energies agreed within 0.13 meV per atom in nine of ten, but about one magnetic run in fifty ended in another state."}, "notes": ["A learned potential took the relaxation's first steps, and DFT finished it. No distortion of lower symmetry was looked for, except any that an order of spins or orbitals brings, so the crystal may be unstable against one.", "The values with spin–orbit coupling rest on a further run, with no atom moved. All the others leave it out. In our tests on six compounds, our DFT code and VASP differed by 0.01 eV per atom on average in the coupling's effect on the formation energy.", "The hull is built from a list of measured and predicted phases of these elements, in the same method. Most of those were relaxed by a learned potential and then loosely by DFT, which in a few left the potential's cell as it was.", "In our tests the cohesive energies of 22 transition metals missed by 0.4 eV per atom on average, and a compound carries its elements' errors in proportion.", "The states at the Fermi level are averaged over about 0.1 eV.", "The formation energy is relative to fcc Pt, fcc Au and α-rhombohedral B.", "Our list of phases has no other structure of this formula, so none was compared."], "values": {"formation_energy_eV_per_atom": -0.147, "energy_above_hull_meV_per_atom": 67, "cohesive_energy_eV_per_atom": 5.39, "band_gap_eV": 0.0, "states_at_fermi_level_per_eV_per_atom": 0.2, "unenhanced_sommerfeld_coefficient_mJ_per_K2_per_mol_of_atoms": 0.47, "density_g_per_cm3": 17.12, "volume_Å3_per_atom": 14.5, "magnetic_order": "none", "formation_energy_with_spin_orbit_eV_per_atom": -0.117, "band_gap_with_spin_orbit_eV": 0.0, "states_at_fermi_level_with_spin_orbit_per_eV_per_atom": 0.22, "dimensions_of_bonding": 3, "is_polar": false, "nearest_neighbours_Å": {"Pt–B": 2.17, "Pt–Au": 2.8}, "neighbours": {"Pt": "3 B at 2.17 Å, 3 Au at 2.80 Å and 3 Pt at 2.83 Å", "Au": "6 Pt at 2.80 Å and 6 Au at 3.28 Å", "B": "6 Pt at 2.17 Å [BPt₆ octahedron, angles 82 to 98°]"}, "lowest_mixture_of_other_formulas": [{"formula": "Pt2B", "space_group": "Pnnm", "share_of_atoms": 0.75, "formation_energy_eV_per_atom": -0.285, "structure_is_by_analogy": true}, {"formula": "Au", "share_of_atoms": 0.25}], "energy_above_that_mixture_meV_per_atom": 67}, "structure": {"cell": {"a": 3.278, "c": 18.696}, "sites": [["Pt", "6c", 0, 0, 0.2231], ["Au", "3a", 0, 0, 0], ["B", "3b", 0, 0, 0.5]], "relaxed_in": "r²SCAN", "before_relaxation": {"source": "a calculated one from the Alexandria database", "space_group": "R-3m", "cell": {"a": 3.293, "c": 19.011}, "sites": [["Pt", "6c", 0, 0, 0.2228], ["Au", "3a", 0, 0, 0], ["B", "3b", 0, 0, 0.5]]}}, "notes_on_the_results": {"notes": ["No lower state came from starting with parallel spins.", "Its electrons could fill whole bands, but these overlap the next by at least 1.89 eV."]}, "run_times": {"relaxation_and_ground_state": ["The learned potential PET-MAD, first guess at the structure, which DFT may not use (4 atoms): 11 s on 4 vCPUs (Intel Xeon).", "Our DFT code, r²SCAN single point, 4 runs (4 atoms): from 5 s (578 k-points, light settings) to 8 s (578 k-points, spin-polarised, light settings) on 4 vCPUs (AMD EPYC), summing to 27 s.", "Our DFT code, r²SCAN relaxation (4 atoms, 722 k-points, 6 steps): 12 s on 4 vCPUs (AMD EPYC).", "Our DFT code, r²SCAN relaxation (4 atoms, 4,000 k-points, 6 steps): 13 s on 16 vCPUs (AMD EPYC).", "Our DFT code, r²SCAN single point with band energies (4 atoms, 864 k-points, bands at 396 k-points): 12 s on 4 vCPUs (AMD EPYC).", "Our DFT code, r²SCAN single point with density of states (4 atoms, 2,700 k-points): 16 s on 4 vCPUs (AMD EPYC).", "Our DFT code, r²SCAN+SOC single point with density of states (4 atoms, 2,700 k-points): 17 s on 16 vCPUs (AMD EPYC).", "Together these used 13 vCPU-minutes."]}}